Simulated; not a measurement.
{"formula": "Ta3FeN", "space_group": "Cmcm", "property": "altermagnetism and spin splitting", "method": {"name": "r²SCAN", "program": "dft", "known_error": "Its classing of a given order agreed with a second analysis for all 137 antiferromagnets in our tests, so it is as sure as the calculated order and structure."}, "notes": ["The values leave out spin–orbit coupling.", "The remaining notes are on the crystal's structure and ground state.", "r²SCAN can give a metal moments that are too large, or that the real one lacks, and can choose the wrong order."], "structure": {"cell": {"a": 3.117, "b": 10.674, "c": 8.282}, "sites": [["Ta", "4c", 0, 0.0572, 0.25], ["Ta", "8f", 0, 0.3623, 0.0548], ["Fe", "4c", 0, 0.7445, 0.25], ["N", "4a", 0, 0, 0]], "relaxed_in": "r²SCAN", "starting_structure": "a calculated one from the Alexandria database"}, "values": {"is_altermagnet": false, "largest_spin_moment_within_a_sphere_μB": 1.73}, "ground_state": {"method": "r²SCAN", "program": "dft", "energy_above_hull_meV_per_atom": 74, "magnetic_order": "antiferromagnetic"}, "notes_on_the_results": {"notes": ["In the calculated order, spins are parallel out to 4.43 Å, and opposed in all of the Fe–Fe pairs at 5.56 Å and in none at 6.24 Å. The real crystal's pattern can be another.", "It isn't an altermagnet, since a translation takes one spin's atoms to the other's, which makes the two spins' bands the same at every k-point. None of the orders that were searched is one."]}}